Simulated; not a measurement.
{"formula": "(C8H14N2)Cl2", "space_group": "P-1", "property": "effective masses", "method": {"name": "r²SCAN+rVV10 without spin–orbit coupling or phonons, as the bare bands' conductivity masses, averaged over each edge's carriers at 300 K", "program": "The DFT code and BoltzTraP2 26.3.1", "known_error": "We have no test on crystals of molecules, whose masses depend strongly on the functional, and whose real carriers often hop as small polarons."}, "notes": ["A carrier's mass is the harmonic mean over directions.", "The distance to the next band is the least at one k-point, among the states within 0.1 eV of the edge.", "Coordinates of k are in the reciprocal axes of the conventional cell.", "The remaining notes are on the crystal's structure and ground state.", "In a crystal of molecules, the gap in r²SCAN+rVV10 was typically 35 to 45% narrower than by G₀W₀ in our tests."], "structure": {"cell": {"a": 4.233, "b": 5.735, "c": 10.189, "alpha": 101.61, "beta": 99.43, "gamma": 95.65}, "sites": [["C", "2i", 0.0579, 0.2428, 0.0627], ["C", "2i", 0.1115, 0.9182, 0.8792], ["C", "2i", 0.1682, 0.1615, 0.9428], ["C", "2i", 0.237, 0.8329, 0.751], ["H", "2i", 0.0925, 0.7801, 0.5398], ["H", "2i", 0.1056, 0.4318, 0.113], ["H", "2i", 0.1222, 0.0332, 0.3727], ["H", "2i", 0.1878, 0.3336, 0.3847], ["H", "2i", 0.302, 0.2866, 0.898], ["H", "2i", 0.3132, 0.6555, 0.7454], ["H", "2i", 0.4378, 0.9612, 0.744], ["N", "2i", 0.0136, 0.1878, 0.3742], ["Cl", "2i", 0.3562, 0.7061, 0.3768]], "relaxed_in": "r²SCAN+rVV10", "starting_structure": "a measured one from the Crystallography Open Database"}, "values": {"electron_mass_mₑ": 2.8, "electron_masses_by_direction_mₑ": {"at 3° from a": 1.1, "at 11° from [111]": 9.1, "at 25° from [01−1]": 25}, "electron_density_of_states_mass_mₑ": 4.2, "effective_density_of_conduction_states_at_300_K_per_cm3": 2.2e+20, "conduction_bottom_at": "zone-boundary point k = (0, 0.5, 0)", "distance_to_the_next_conduction_band_eV": 0.37, "hole_mass_mₑ": 2.5, "hole_masses_by_direction_mₑ": {"at 30° from the normal to the bc plane": 1.4, "at 10° from [10−1]": 2.6, "at 5° from the normal to the ac plane": 8.5}, "hole_density_of_states_mass_mₑ": 2.6, "effective_density_of_valence_states_at_300_K_per_cm3": 1.1e+20, "valence_top_at": "zone-boundary point k = (0.5, 0, 0)", "distance_to_the_next_valence_band_eV": 0.23}, "ground_state": {"method": "r²SCAN+rVV10", "program": "dft", "energy_above_hull_meV_per_atom": 112, "magnetic_order": "none"}, "run_times": {"this_property": ["r²SCAN+rVV10 single point with band energies, 5 runs (26 atoms, 40 k-points): from 9 s (bands at 110 k-points) to 12 s (bands at 320 k-points) on 16 vCPUs (AMD EPYC), summing to 52 s.", "BoltzTraP2, band interpolation and Boltzmann transport (26 atoms, 6 bands, 630 irreducible k-points): 10 s on 4 vCPUs (AMD EPYC).", "Together these used 15 vCPU-minutes."]}}